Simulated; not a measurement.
{"formula": "ZnV2O2F8", "space_group": "P-1", "property": "relaxed structure and formation energy", "method": {"name": "r²SCAN+rVV10", "program": "dft", "known_error": "On layered crystals in our tests, it missed measured formation enthalpies by 0.08 eV per atom and volumes by 1.9% on average; but in 131 F-rich crystals, r²SCAN+rVV10, mostly without a U, made every volume smaller than the measured one, by 6% on average. Its competing phases and elements may have used any of our builds. Put on one zero, their energies agreed within 0.13 meV per atom in nine of ten, but about one magnetic run in fifty ended in another state."}, "notes": ["DFT took every step of the relaxation. No distortion of lower symmetry was looked for, except any that an order of spins or orbitals brings, so the crystal may be unstable against one.", "The hull is built from a list of measured and predicted phases of these elements, in the same method. Most of those were relaxed by a learned potential and then loosely by DFT, which in a few left the potential's cell as it was.", "In our tests the cohesive energies of 22 transition metals missed by 0.4 eV per atom on average, and a compound carries its elements' errors in proportion.", "A label such as F1 counts that element's sites, in the structure's order.", "The formation energy is relative to hcp Zn, bcc V, O₂ molecules and F₂ molecules.", "In our tests on thirteen oxides of pentavalent V, the gap in r²SCAN was from 13% narrower than the measured one to 30% wider, and more often wider."], "caution": "Some of these results are doubtful; see the notes after them.", "structure": {"cell": {"a": 5.179, "b": 5.351, "c": 6.692, "alpha": 78.01, "beta": 80.04, "gamma": 74.88}, "sites": [["Zn", "1a", 0, 0, 0], ["V", "2i", 0.3657, 0.3536, 0.2285], ["O", "2i", 0.3658, 0.301, 0.4651], ["F", "2i", 0.1, 0.6567, 0.1935], ["F", "2i", 0.1221, 0.1752, 0.195], ["F", "2i", 0.3702, 0.9283, 0.8461], ["F", "2i", 0.3895, 0.4503, 0.8652]], "relaxed_in": "r²SCAN+rVV10", "before_relaxation": {"source": "a guess, made by putting other elements into another crystal's structure, and relaxing or resizing it with learned potentials", "space_group": "P-1", "cell": {"a": 5.408, "b": 5.454, "c": 7.631, "alpha": 73.35, "beta": 74.25, "gamma": 74.04}, "sites": [["Zn", "1a", 0, 0, 0], ["V", "2i", 0.3413, 0.3368, 0.2031], ["O", "2i", 0.2926, 0.2765, 0.4226], ["F", "2i", 0.0772, 0.6314, 0.1583], ["F", "2i", 0.1363, 0.1444, 0.1656], ["F", "2i", 0.3703, 0.9292, 0.8476], ["F", "2i", 0.4306, 0.444, 0.8736]]}}, "values": {"formation_energy_eV_per_atom": -2.842, "energy_above_hull_meV_per_atom": 0, "cohesive_energy_eV_per_atom": 4.71, "band_gap_eV": 3.55, "gap_is_direct": false, "least_direct_gap_eV": 3.57, "density_g_per_cm3": 3.36, "volume_Å3_per_atom": 13.37, "magnetic_order": "none", "dimensions_of_bonding": 2, "is_polar": false, "nearest_neighbours_Å": {"V–O": 1.55, "V–F": 1.8, "Zn–F": 2.0}, "neighbours": {"Zn": "6 F (2 at 2.00 and 4 at 2.02 Å) [ZnF₆ octahedron]", "V": "1 O at 1.55 Å and 5 F (1 at 1.80, 3 at 1.84 and 1 at 2.37 Å)", "O": "1 V at 1.55 Å", "F1, F2 and F3": "1 V at 1.84 Å and 1 Zn at 2.00 to 2.02 Å (V–F–Zn 139 to 146°)", "F4": "2 V at 1.80 and 2.37 Å (108° apart)"}, "shortest_distances_of_other_pairs_Å": {"V–V": 3.38, "Zn–V": 3.6}, "lowest_mixture_of_other_formulas": [{"formula": "VOF3", "space_group": "P-1", "share_of_atoms": 0.769, "formation_energy_eV_per_atom": -2.891, "structure_is_from": "our own calculations"}, {"formula": "ZnF2", "space_group": "P4_2/mnm", "share_of_atoms": 0.231, "formation_energy_eV_per_atom": -2.619, "structure_is_from": "the Materials Project"}], "energy_above_that_mixture_meV_per_atom": -14}, "notes_on_the_results": {"notes": ["The crystal's relaxation moved far from the starting structure.", "Through its 6 F, Zn shares corners with 6 V. Through its 1 O and 5 F, V shares an edge with 1 V, and corners with 3 Zn.", "The strongest bonds, judged by their lengths, form layers, and the shortest contact between those is O–F at 2.89 Å.", "Started from a learned potential's guess instead, DFT relaxes the crystal into another form, which isn't clearly lower.", "No moments survive from a start with parallel spins.", "The band gap is indirect, from the zone-boundary point k = (0.5, 0.5, 0.5) to the zone-boundary point k = (0, 0, 0.5). The least direct gap lies at Γ. Here k is in the reciprocal axes of the conventional cell."]}, "run_times": {"relaxation_and_ground_state": ["The learned potential PET-OMat, first guess at the structure, which DFT may not use (13 atoms): 11 s on 4 vCPUs (AMD EPYC).", "r²SCAN+rVV10 single point, 2 runs (13 atoms, 60 k-points, spin-polarised): 9 s each on 16 vCPUs (AMD EPYC).", "r²SCAN+rVV10 relaxation, 7 runs (13 atoms): from 5 s (45 k-points, 2 steps) to 16 s (60 k-points, 12 steps) on 16 vCPUs (AMD EPYC), summing to 74 s.", "r²SCAN+rVV10 single point with band energies, 2 runs (13 atoms, 60 k-points): 6 s (bands at 51 k-points) and 8 s (bands at 195 k-points) on 16 vCPUs (AMD EPYC).", "Together these used 29 vCPU-minutes."]}}